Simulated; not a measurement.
{"formula": "AgPdF4", "space_group": "C2/c", "property": "refractive index and optical absorption", "method": {"name": "r²SCAN by independent particles, moved to HSE06's gap, without excitons, local fields, phonons or spin–orbit coupling", "program": "dft", "known_error": "We have no test on magnets, and in our tests on 54 other crystals with direct gaps over 1.2 eV, it missed the refractive index measured below the gap by 3% on average."}, "notes": ["The onsets share the error of HSE06's gap. In our one test on a magnet of a 4d or 5d metal HSE06's gap was about 2 eV wider than the measured one, and in 44 magnetic insulators of 3d metals it missed by 0.7 eV on average.", "The remaining notes are on the crystal's structure and ground state.", "r²SCAN can choose the wrong magnetic order, or give one to a crystal that really has none."], "caution": "Some of these results are doubtful; see the notes after them.", "values": {"refractive_index_at_long_wavelengths": 2.14, "electronic_permittivity": 4.57, "refractive_index_at_589_nm": 2.88, "refractive_index_at_589_nm_by_polarisation": {"at 12° from b": 2.53, "at 33° from a": 2.89, "at 9° from c": 3.18}, "birefringence_at_long_wavelengths": 0.21, "birefringence_at_589_nm": 0.651, "abbe_number": null, "onset_of_direct_absorption_at_1_per_μm_eV": 2.12, "onset_above_band_gap_eV": 0.11, "onset_of_direct_absorption_at_10_per_μm_eV": 2.2, "direct_absorption_at_589_nm_per_μm": 0.66, "efficiency_of_an_ideal_solar_cell_0.5_μm_thick_by_direct_absorption_percent": 19.3}, "structure": {"cell": {"a": 7.368, "b": 10.86, "c": 5.586, "beta": 130.52}, "sites": [["Ag", "4e", 0, 0.1653, 0.25], ["Pd", "4e", 0, 0.5799, 0.25], ["F", "8f", 0.178, 0.2972, 0.7212], ["F", "8f", 0.203, 0.4529, 0.2636]], "relaxed_in": "r²SCAN", "starting_structure": "a calculated one from the Alexandria database"}, "ground_state": {"method": "r²SCAN", "program": "dft", "energy_above_hull_meV_per_atom": 48, "magnetic_order": "antiferromagnetic"}, "notes_on_the_results": {"notes": ["Every transition is moved up by 1.24 eV, which makes the least direct gap 2.08 eV, as in HSE06. The band gap in HSE06 is 2.01 eV, and without phonons nothing is absorbed between the two.", "The transition across r²SCAN's least direct gap is forbidden or nearly so: its Kane energy 2|p|²/m is under 0.01 eV. No transition at that point up to 3.0 eV higher has a mean Kane energy of 1 eV.", "The polarisations' onsets lie close together: their spread, from where one reaches 1 per μm to where all do, is 0.08 eV.", "Up to 9 eV, the mean ε₂, smoothed by 0.1 eV, has peaks of 6.1 at 2.6 eV and 3.9 at 7.0 eV.", "Light of 589 nm lies above the direct gap, so the index there is the real part of a complex one, which we haven't tested and which can change fast with the wavelength. The mean index rises by 0.4692 from 656 to 486 nm, for an Abbe number of 4.0, which doesn't count, since the crystal absorbs at or near those wavelengths.", "Sunlight (AM1.5G) offers 14.3 mA/cm² above the band gap of 2.01 eV, of which a film 500 nm thick on a mirror, with no reflection at its front, absorbs 12.3 by direct transitions. With only the radiative loss of a perfect absorber with that gap, a film's efficiency would be 19.3%. That is as uncertain as the absorption near the edge.", "The shift exceeds the gap that it corrects, so the strength of the absorption near the edge is uncertain. Where that absorption is strong, the index is uncertain too, even at long wavelengths. In a magnet one shift for all transitions is crude, and those within an ion's own shell, which colour many such crystals, are missing. Its magnetic order, with its orbitals, has less symmetry than the given structure, and so adds to any difference between polarisations. Domains, or warmth, would average that part out.", "The remaining notes are on the crystal's structure and ground state.", "Another structure of this formula, one from Alexandria in space group P2_1/c, lies 36 meV per atom below the crystal.", "In its magnetic order, a distortion strains the crystal by up to 0.2%, which is averaged out in the structure that is given.", "Without a U, the gap in r²SCAN of a compound with moments on an open d shell can be several times too narrow."]}, "run_times": {"this_property": ["HSE06 single point with band energies (24 atoms, 24 k-points, bands at 6 k-points, spin-polarised): 1.8 min on 16 vCPUs (Intel Xeon).", "r²SCAN single point with independent-particle optics (24 atoms, 128 k-points, 64-point k-mesh for the optics, 223 bands, k·p interpolation between the k-points, spin-polarised): 2.1 min on 16 vCPUs (Intel Xeon).", "r²SCAN single point with independent-particle optics (24 atoms, 128 k-points, 1 k-point for the optics, 51 empty bands, spin-polarised): 3.5 min on 16 vCPUs (Intel Xeon).", "Together these used 1.9 vCPU-hours."]}}